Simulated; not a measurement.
{"formula": "Cu2SiS3", "space_group": "Cmc2_1", "property": "quasiparticle band gap", "method": {"name": "G₀W₀ from r²SCAN with the DFT code's correction for the incomplete basis, without phonons or spin–orbit coupling, but for the values that name the coupling", "program": "The DFT code, with the basis correction from", "known_error": "In our tests on 40 compounds of Cu, G₀W₀ from r²SCAN with the basis correction and the self-energy's diagonal alone missed 26 measured band gaps by 0.3 eV on average (by 14% in the median) and by 0.8 at worst, and was too wide in 6 and too narrow in 20. It lay from 0.19 eV below to 0.78 eV above the 14 measured optical gaps, which excitons can lower, and differed from them by 7% in the median. Spin–orbit coupling was included in those tests."}, "notes": ["For the gap with spin–orbit coupling, each band edge is moved as the coupling moves it in r²SCAN.", "Excitons absorb light below this gap: by some tens of meV in a covalent semiconductor, by up to several tenths of an eV in an oxide, and by 1 to 4 eV where molecular ions or separate groups, such as NO₂⁻ or VO₄³⁻, hold them.", "Coordinates of k are in the reciprocal axes of the conventional cell."], "values": {"band_gap_eV": 2.48, "gap_type": "indirect", "valence_top_at": "near k = (1, 0.29, 0.04)", "conduction_bottom_at": "near k = (1, 0.31, 0.31)", "least_direct_gap_eV": 2.7, "least_direct_gap_at": "near k = (1, 0.29, 0.21)", "numerical_error_eV": 0.25, "quasiparticle_weight_at_valence_top": 0.72, "quasiparticle_weight_at_conduction_bottom": 0.78, "gap_between_the_same_states_in_r²SCAN_eV": 1.54, "gap_between_the_same_states_with_bare_exchange_eV": 10.5, "band_gap_with_spin_orbit_eV": 2.45, "least_direct_gap_with_spin_orbit_eV": 2.67}, "measured": ["Measured on Cu2SiS3 (phase not stated): band gap 2.56 eV.", "Measured on Cu2SiS3 (Cc): band gap 2.56 eV (powder)."], "structure": {"cell": {"a": 10.91, "b": 6.352, "c": 6.043}, "sites": [["Cu", "8b", 0.1614, 0.1637, 0], ["Si", "4a", 0, 0.3309, 0.4711], ["S", "4a", 0, 0.3449, 0.8428], ["S", "8b", 0.1616, 0.1771, 0.3749]], "relaxed_in": "r²SCAN", "starting_structure": "a calculated one from the Materials Project"}, "ground_state": {"method": "r²SCAN", "program": "dft", "energy_above_hull_meV_per_atom": 8, "band_gap_eV": 1.54, "magnetic_order": "none"}, "notes_on_the_results": {"notes": ["At their nearest, the two edges' k-points lie 0.28 Å⁻¹ apart.", "On 32 k-points, with the screening and the empty bands cut off at 100 eV, G₀W₀'s gap is an unconverged 2.03 eV between the final edge states. Extrapolating the mesh, from 8 and 32 points, changes that by +0.02 eV. The DFT code's own correction for the incomplete basis, taken from two further runs on that finer mesh, one without it and one with it and with the program's own choice of bands and screening cutoff, changes it by +0.43 eV. An edge lies between the mesh's points, where the correction is interpolated. The numerical error is about ±0.25 eV, mostly from the basis. The basis's share of that error isn't measured for this crystal, but is taken as 40% of the correction, and at least 0.25 eV.", "The compact d levels of Cu converge very slowly with the basis in GW, so where they form a band edge, the gap rests on the DFT code's correction for that basis, and may be off by a few tenths of an eV.", "As is usual, this G₀W₀ takes only the self-energy's diagonal, and linearises the quasiparticle equation. The weights Z are from the runs without the basis correction.", "The DFT code gives the quasiparticle levels and their correction for the basis, and our own scripts extrapolate them in k-points and interpolate them onto a denser mesh of k-points."]}, "run_times": {"this_property": ["G₀W₀@r²SCAN quasiparticle energies with their ground state, 2 runs (12 atoms, 535 bands, 100 eV screening cutoff): 4.1 min (8 k-points) and 18 min (32 k-points) on 4 vCPUs (Intel Xeon).", "r²SCAN single point with band energies, 2 runs (12 atoms, 48 k-points): 18 s (bands at 2 k-points) and 21 s (bands at 3 k-points) on 4 vCPUs (Intel Xeon).", "G₀W₀@r²SCAN quasiparticle energies without the basis correction, with their ground state (12 atoms, 32 k-points, 535 bands, 100 eV screening cutoff): 49 s on 4 vCPUs (Intel Xeon).", "G₀W₀@r²SCAN quasiparticle energies with the basis correction, with their ground state (12 atoms, 32 k-points, 340 bands, 101 eV screening cutoff): 53 s on 4 vCPUs (Intel Xeon).", "r²SCAN+SOC single point with band energies (12 atoms, 48 k-points, with a search for the band edges): 2.1 min on 16 vCPUs (AMD EPYC).", "Together these used 2.2 vCPU-hours."]}}